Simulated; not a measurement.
{"formula": "SrZnNi(PO4)2", "space_group": "P-1", "property": "electric field gradients and quadrupole couplings", "method": {"name": "r²SCAN+U (U = 2.4 eV on Ni)", "program": "our DFT code", "known_error": "In our tests on 74 crystals, none a known magnet or with a U, 83 quadrupole couplings lay typically 10% from the measured ones, but small ones can be far off, and in four salts with nearly degenerate d orbitals Fe's Mössbauer splittings were mostly 1.6 to 3 times too large."}, "notes": ["The gradients are for atoms at rest. Vzz is the tensor's principal value of largest size. A coupling is the size of eQVzz/h, for the isotope's tabulated quadrupole moment Q (Stone, IAEA, INDC(NDS)-0833, 2021). A site's number counts its element's sites in the structure's order.", "The gradient at Ni is less sure than the known error says. In our repeats of gradients over 0.3 × 10²¹ V/m² that passed our other checks, our DFT code's and VASP's sizes differed by over a quarter at 17 of 48 sites of Ni and 12 of 44 of Ir, against 4% of all others.", "The gradients are those of the magnetic state, whose order, uneven filling of the orbitals or slight distortion can give a site a gradient or an asymmetry that the structure's symmetry forbids. Where it makes a site's atoms differ, the largest is given. An NQR line leaves out the hyperfine field of that order, which would split it.", "The remaining notes are on the crystal's structure and ground state.", "In our tests on oxides of divalent Mn or Ni, the gap in r²SCAN with a U was mostly too narrow, by up to 1.8 eV.", "r²SCAN+U can choose the wrong magnetic order, or give one to a crystal that really has none."], "caution": "Some of these results are doubtful; see the notes after them.", "structure": {"cell": {"a": 5.419, "b": 6.842, "c": 9.264, "alpha": 110.65, "beta": 101.73, "gamma": 97.95}, "sites": [["Sr", "2i", 0.2551, 0.2016, 0.4491], ["Zn", "2i", 0.4866, 0.3859, 0.144], ["Ni", "2i", 0.1381, 0.8534, 0.0607], ["P", "2i", 0.1003, 0.5758, 0.2636], ["P", "2i", 0.343, 0.0223, 0.8017], ["O", "2i", 0.122, 0.4096, 0.1017], ["O", "2i", 0.1211, 0.9523, 0.8686], ["O", "2i", 0.1591, 0.8005, 0.263], ["O", "2i", 0.1721, 0.4734, 0.7126], ["O", "2i", 0.2394, 0.9993, 0.6312], ["O", "2i", 0.3043, 0.5525, 0.3937], ["O", "2i", 0.451, 0.1171, 0.1936], ["O", "2i", 0.5015, 0.2526, 0.92]], "relaxed_in": "r²SCAN+U (U = 2.4 eV on Ni)", "starting_structure": "a calculated one from the Open Quantum Materials Database"}, "values": {"sites": {"Sr": {"Vzz_1e21_V_per_m2": -7.09, "asymmetry": 0.86, "isotope": "87Sr", "quadrupole_coupling_size_MHz": 52.3, "highest_NQR_line_MHz": 8.17}, "Zn": {"Vzz_1e21_V_per_m2": -6.1, "asymmetry": 0.44, "Vzz_axis": "at 14° to its shortest bond (to O)", "isotope": "67Zn", "quadrupole_coupling_size_MHz": 18.0, "highest_NQR_line_MHz": 5.21}, "Ni": {"Vzz_1e21_V_per_m2": 4.01, "asymmetry": 0.28, "isotope": "61Ni", "quadrupole_coupling_size_MHz": 15.7, "highest_NQR_line_MHz": 7.97}, "P1": {"Vzz_1e21_V_per_m2": 2.06, "asymmetry": 0.93}, "P2": {"Vzz_1e21_V_per_m2": -3.19, "asymmetry": 0.3}, "O1": {"Vzz_1e21_V_per_m2": -9.67, "asymmetry": 0.82, "isotope": "17O", "quadrupole_coupling_size_MHz": 5.98, "highest_NQR_line_MHz": 1.63}, "O2": {"Vzz_1e21_V_per_m2": 8.95, "asymmetry": 0.42, "isotope": "17O", "quadrupole_coupling_size_MHz": 5.54, "highest_NQR_line_MHz": 1.61}, "O3": {"Vzz_1e21_V_per_m2": 9.13, "asymmetry": 0.6, "isotope": "17O", "quadrupole_coupling_size_MHz": 5.65, "highest_NQR_line_MHz": 1.6}, "O4": {"Vzz_1e21_V_per_m2": 10.1, "asymmetry": 0.55, "isotope": "17O", "quadrupole_coupling_size_MHz": 6.23, "highest_NQR_line_MHz": 1.77}, "O5": {"Vzz_1e21_V_per_m2": 8.29, "asymmetry": 0.28, "isotope": "17O", "quadrupole_coupling_size_MHz": 5.13, "highest_NQR_line_MHz": 1.52}, "O6": {"Vzz_1e21_V_per_m2": 7.86, "asymmetry": 0.2, "isotope": "17O", "quadrupole_coupling_size_MHz": 4.87, "highest_NQR_line_MHz": 1.45}, "O7": {"Vzz_1e21_V_per_m2": 8.2, "asymmetry": 0.69, "isotope": "17O", "quadrupole_coupling_size_MHz": 5.08, "highest_NQR_line_MHz": 1.41}, "O8": {"Vzz_1e21_V_per_m2": 8.75, "asymmetry": 0.22, "isotope": "17O", "quadrupole_coupling_size_MHz": 5.42, "highest_NQR_line_MHz": 1.61}}}, "ground_state": {"method": "r²SCAN+U", "program": "our DFT code", "energy_above_hull_meV_per_atom": 3, "magnetic_order": "antiferromagnetic"}, "notes_on_the_results": {"notes": ["Where the asymmetry is near 1, Vzz's sign and axis say little."]}, "run_times": {"this_property": ["Our DFT code, r²SCAN+U single point with electric field gradients (52 atoms, 72 k-points, spin-polarised): 2.2 min on 16 vCPUs (AMD EPYC)."]}}